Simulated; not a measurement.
{"formula": "Mo3Al", "space_group": "Pm-3n", "property": "relaxed structure and ground state", "method": {"name": "r²SCANh", "program": "dft", "in_general": "The crystal is relaxed with density functional theory in a plane-wave PAW code, using r²SCANh, a hybrid of r²SCAN with a tenth of exact exchange, with spin. DFT starts from a learned potential's guess (PET-MAD or PET-OMat) where that lies near the starting structure, and from the starting structure too where the guess goes far. A few collinear magnetic orders are tried wherever a moment survives, and the relaxation keeps the starting symmetry unless such an order lowers it. All this is at 0 K, for perfectly ordered crystals, without zero-point energy, spin–orbit coupling, a Hubbard U or long-range dispersion forces. Here r²SCAN relaxes each crystal first and searches its magnetic orders. r²SCANh then relaxes it again on a coarser k-mesh, and its energy is corrected to the usual mesh by the change that r²SCAN shows between the two. That leaves an error of about 2 meV per atom in an insulator, and up to 20 in a metal. Where both functionals give a crystal no moments and a gap of over 0.15 eV, and r²SCAN shows that the coarser mesh displaces its structure, that is corrected in the same way."}, "notes": ["r²SCANh began from r²SCAN's result, and ran on a coarser k-mesh. Its energy is corrected to the usual mesh by the change that r²SCAN shows between the two, which in a metal leaves it uncertain by 5 to 20 meV per atom."], "values": {"volume_Å3_per_atom": 14.98, "density_g_per_cm3": 8.73, "formation_energy_eV_per_atom": -0.265, "band_gap_eV": 0.0, "magnetic_order": "none"}, "structure": {"cell": {"a": 4.93}, "sites": [["Mo", "6c", 0.25, 0, 0.5], ["Al", "2a", 0, 0, 0]], "relaxed_in": "r²SCANh", "starting_structure": "a calculated one from the Materials Project", "before_relaxation": {"space_group": "Pm-3n", "cell": {"a": 4.951}, "sites": [["Mo", "6c", 0.25, 0, 0.5], ["Al", "2a", 0, 0, 0]]}}, "notes_on_the_results": {"notes": ["Relaxed Mo₃Al: space group Pm-3n, 8 atoms in the primitive cell, 14.98 Å³ per atom, 8.73 g/cm³", "Neighbours: Mo has 10 Mo (2 at 2.46 and 8 at 3.02 Å) and 4 Al at 2.76 Å. Al has 12 Mo at 2.76 Å [icosahedron].", "Formation energy: −0.265 eV per atom, from bcc Mo (space group Im-3m) and fcc Al (space group Fm-3m).", "Magnetism: no moments. No lower state with moments came from a search in r²SCAN, or from a start with high spins in r²SCANh.", "r²SCAN had relaxed the crystal to 15.12 Å³ per atom.", "Band gap (r²SCANh): none, so it is a metal."]}, "run_times": {"this_calculation": ["r²SCAN single point, 7 runs (8 atoms): from 4 s (256 k-points, light settings) to 11 s (686 k-points) on 4 vCPUs, summing to 45 s.", "r²SCAN relaxation (8 atoms, 500 k-points, 5 steps): 7 s on 4 vCPUs (AMD EPYC).", "r²SCANh single point, 3 runs (8 atoms, 5×5×5 k-mesh): from 22 s to 55 s (spin-polarised) on 16 vCPUs, summing to 2.0 min.", "r²SCANh relaxation (8 atoms, 5×5×5 k-mesh, 4 steps): 40 s on 16 vCPUs (AMD EPYC).", "Together these used 47 vCPU-minutes."]}}